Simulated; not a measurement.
{"formula": "Y3AgIn", "space_group": "Cmcm", "property": "orbital make-up of the electronic states", "method": {"name": "r²SCAN, with Löwdin's projections of the states", "program": "our DFT code", "known_error": "In our tests on 61 crystals, our DFT code and VASP agreed within 0.05 eV on a centre and 1 point on a share nine times in ten, but another choice of orbitals often changes a share by 10 to 60% of itself, and typically moves a centre by 0.1 eV, or by 0.3 for an early metal's d and 0.7 for a metal's p."}, "notes": ["Our DFT code projects the states on free atoms' orbitals, made orthogonal by Löwdin's method, and our own script averages over energy, so counts and shares are approximate.", "A shell's centre is the mean energy of the middle 80% of its filled states, over all its element's atoms, and its marks are the means around their 10% and 90% points. Its count includes its share of the bonds, so a formally empty shell has one too.", "Energies are from the Fermi level, and states are counted down to −12 eV, or −17 for Y 4d, In 5s and In 5p. A shell may have gaps between its marks, so its centre is a mean and needn't be a level. Weight in a distant band can pull a mark far out, and the centre too.", "Densities of states are of both spins, and are converged to about 5%, except beside narrow peaks and in dips. Those at the Fermi level are averaged over about 0.1 eV, so beside a steep edge they take in its tail.", "The rest of the states lies in shells that aren't named, such as most elements' outer s, or in no orbital, as between the atoms. Most metals' empty p shells aren't projected on, so their neighbours' counts and shares take in part of that weight.", "The d shell of Y is wide enough to take in part of the neighbours' states, so its weight in the filled states and at the Fermi level can be too high.", "These states are calculated without spin–orbit coupling, which would split In 5p.", "The remaining notes are on the crystal's structure and ground state.", "r²SCAN can give a metal moments that are too large, or that the real one lacks, and can choose the wrong order."], "caution": "The crystal's structure or ground state is in some doubt; see the notes after the results.", "values": {"filled_shells": {"Y 4d": {"electrons_per_atom": 2.0, "centre_eV": -1.58, "lower_mark_eV": -4.6, "upper_mark_eV": -0.3}, "Ag 4d": {"electrons_per_atom": 9.8, "centre_eV": -5.02, "lower_mark_eV": -5.1, "upper_mark_eV": -4.7}, "In 5s": {"electrons_per_atom": 1.2, "centre_eV": -5.85, "lower_mark_eV": -6.7, "upper_mark_eV": -3.3}, "In 5p": {"electrons_per_atom": 2.7, "centre_eV": -1.81, "lower_mark_eV": -4.0, "upper_mark_eV": -0.5}}, "states_at_the_fermi_level_per_eV_per_atom": 0.58, "mean_states_per_eV_per_atom_in_ranges_from_the_fermi_level": {"−1.5 to 0 eV": 0.75, "−0.3 to 0 eV": 0.46, "0 to 0.3 eV": 0.89, "0 to 1.5 eV": 0.91}, "shares_at_the_fermi_level_percent": {"Y 4d": 79, "In 5p": 6, "Ag 4d": 2, "the rest": 12}, "states_at_the_fermi_level_per_eV_per_atom_of_its_element": {"Y 4d": 0.77, "Ag 4d": 0.069, "In 5s": 0.011, "In 5p": 0.19}}, "structure": {"cell": {"a": 5.309, "b": 19.225, "c": 5.304}, "sites": [["Y", "4c", 0, 0.061, 0.25], ["Y", "4c", 0, 0.2492, 0.25], ["Y", "4c", 0, 0.437, 0.25], ["Ag", "4c", 0, 0.6505, 0.25], ["In", "4c", 0, 0.8461, 0.25]], "relaxed_in": "r²SCAN", "starting_structure": "a calculated one from the Alexandria database"}, "ground_state": {"method": "r²SCAN", "program": "our DFT code", "energy_above_hull_meV_per_atom": 42, "magnetic_order": "antiferromagnetic", "kind_of_order_is_decided_in_this_method": false}, "notes_on_the_results": {"notes": ["Within 1.5 eV of the Fermi level the density of states, per eV and atom and averaged over about 0.1 eV, is highest (1.28) at the upper end of that range. Within 1.5 eV of the Fermi level it is lowest (0.44) at −0.15 eV.", "The remaining notes are on the crystal's structure and ground state.", "The magnetic order is undecided, since the lowest states are too close to rank with confidence."]}, "run_times": {"this_property": ["Our DFT code, r²SCAN single point with density of states (20 atoms, 147 k-points, 676-point k-mesh for the density of states, spin-polarised): 3.0 min on 16 vCPUs (AMD EPYC)."]}}